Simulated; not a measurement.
{"film": "amorphous In–Zn oxide (In:Zn = 1:1)", "defect": "one H in an oxygen vacancy", "method": "Plane-wave PAW DFT in VASP 6.6.1, with the potentials In_d, Ga_d_GW, Zn, O and H, at 450 eV, in a periodic amorphous cell of about 72 metal atoms, made self-consistent at the one k-point (¼, ¼, ¼). Each run begins with a rough one in PBEsol, which in a charged cell gives a BRMIX warning, as it starts from neutral atoms. Every run is a single point at a structure that r²SCAN relaxed in our DFT code, in a cell that a learned potential had quenched. A defect's structure is a minimum from a search about one site. It needn't be the lowest there, nor its charge the stable one. The cell has one defect for about 100 O, and a uniform background cancels any charge. Its O are matched to the perfect film's by the least movement, which also names any vacant site, and a distance from the defect is from the nearest of that site and its H. r²SCAN and LAK are meta-GGAs, and HSE06 is a screened hybrid. A hyperfine coupling, as ESR or ENDOR sees it, is between the cell's one unpaired electron and a nucleus, with the atoms at rest, scalar relativity and no spin–orbit coupling. It has an isotropic (Fermi contact) part and a dipolar one, and its principal values include both. The core's polarisation is included for O, and left out for the metals. The nuclear g-factors are 5.586 for ¹H, −0.758 for ¹⁷O, 1.231 for ¹¹⁵In, 1.344 for ⁶⁹Ga and 0.350 for ⁶⁷Zn, from PySCF's table. An atom's spin is that within its own sphere, so the atoms' spins add up to less than one, and H's small sphere holds only about 37% of a neutral H atom's. The spread is the share of the atoms over which the spin lies, by the participation ratio of their spins' sizes. The pattern's standard deviation is that in field of all the ESR lines together, resolved splittings included, from the couplings of all the cell's In, Ga and H, taken as those isotopes, over all directions, at a g of 2 and in a much greater field. It isn't one line's width, and where one nucleus gives most of it, ESR may see separate lines. In, Ga and Zn count as bonded to O within 2.65, 2.35 and 2.5 Å, and to H within 2.45, 2.2 and 2.25, and H to O within 1.3. Sites with no such form, which can be most of them, give no value. Two sites that lead to one form count once, and a quantity is over those that have it in all its methods.", "film's_making": "The film is modelled by 7 cubic, periodic and stoichiometric cells of 162 atoms, with no surface and no hydrogen of their own. A learned potential cooled each from a melt, at 10 K/ps from 1,900 to 700 K, at no pressure. 5 more of this film's cells were dropped for beginning to crystallise. r²SCAN relaxed the cells to zero pressure, though a cube keeps a shear stress of about 1 GPa, and aged them: it put a vacancy (neutral, and +2) or a proton at each O, or a hydride beside each metal atom, relaxed, undid that and relaxed again, and kept any form that was over 0.04 eV lower with no O–O or metal–metal bond. A wider search can still find lower ones. A sputtered or ALD film isn't made so, and its structure may differ.", "known_errors": "Such a form is almost never the stable one, and many sites have none. Of about 2,100, 99% lay over the mean of the two neighbouring charges in HSE06, and a neutral H atom by 1.7 to 3.2 eV. In eight small radicals in r²SCAN, each element's largest principal values were on average within 3% of those of PySCF with all electrons. In another, whose spin lies in a p orbital of O, r²SCAN's isotropic part there was 50% too large, and HSE06's 4%. At a Zn with spin in its d shell, the core's term that is left out can exceed the isotropic coupling. In six defects' cells in r²SCAN, four k-points moved the largest isotropic coupling by at most 3%, though in three the gap closed, so a larger cell, which wasn't tried, might not hold the electron so. LAK's and HSE06's values are at r²SCAN's structure, and would differ at their own. No second code has repeated a film.", "lab_check": "Against the largest principal values at ten nuclei, of interstitial Zn in ZnSe, H in CaF₂, muonium in MgO and the radicals ZnH, GaO and InO, HSE06's median miss was 5%, with eight within 30%, which passes our bars of 15% and three quarters. r²SCAN's was 5%, and LAK's 6%. But the only Ga and In among them, in GaO and InO, were 46 and 68% too small in HSE06, 30 and 44% in r²SCAN, and 10 and 12% in LAK. We found no measured coupling of a vacancy, or in a film.", "summary_of": "Hyperfine couplings", "density_g/cm³": 6.32, "cells": 4, "the standard deviation of the whole ESR pattern at charge 0 (with one electron trapped on metals), in mT": {"values": 6, "how_many_of_those_are_of_a_form_that": {"is shallow in r²SCAN, and may ionise in a larger cell": 3, "lies over another that a wider search found at its site": 1, "is a separate and much higher structure": 2}, "mean": {"r²SCAN": 287.8, "LAK": 310.6, "HSE06": 311.0}, "standard_deviation": {"r²SCAN": 238.8, "LAK": 268.1, "HSE06": 252.1}, "most": {"r²SCAN": 726.1, "LAK": 808.7, "HSE06": 769.5}}, "¹H's isotropic coupling at an H that isn't a hydroxyl's at charge 0 (with one electron trapped on metals), in MHz": {"values": 6, "how_many_of_those_are_of_a_form_that": {"is shallow in r²SCAN, and may ionise in a larger cell": 3, "lies over another that a wider search found at its site": 1, "is a separate and much higher structure": 2}, "standard_deviation": {"r²SCAN": 85, "LAK": 79, "HSE06": 81}, "most": {"r²SCAN": 244, "LAK": 226, "HSE06": 229}}, "¹¹⁵In's isotropic coupling at the metal with the most spin at charge 0 (with one electron trapped on metals), in MHz": {"values": 5, "how_many_of_those_are_of_a_form_that": {"is shallow in r²SCAN, and may ionise in a larger cell": 3, "lies over another that a wider search found at its site": 1, "is a separate and much higher structure": 1}, "mean": {"r²SCAN": 3348, "LAK": 3618, "HSE06": 3620}, "standard_deviation": {"r²SCAN": 2120, "LAK": 2421, "HSE06": 2211}, "most": {"r²SCAN": 7072, "LAK": 7878, "HSE06": 7496}}}